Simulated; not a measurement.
{"property": "adsorption energy beyond DFT", "adsorbate": "HF", "adsorbate_name": "hydrogen fluoride", "adsorbate_formula": "HF", "surface": "a free monolayer of MoS₂", "series": ["Adsorption of the hydrides of C, N, O and F on a free monolayer of MoS₂, changing the element", "Adsorption of the hydrogen halides on a free monolayer of MoS₂, changing the halogen", "Adsorption of fluorinating gases on a free monolayer of MoS₂, changing the gas", "Adsorption of HF on layered materials, changing the material"], "definition": "The energy of the slab with one adsorbate, less those of the relaxed clean slab and the free adsorbate, so that a negative one means binding. It has no zero-point, thermal or spin–orbit term.", "slab": "The sheet has the bulk crystal's lattice, and one atom is held so that it can't drift. Its cell has 32 S and 16 Mo, and one adsorbate on one side, which is 0.72 per nm².", "structures": "A value beyond DFT is from single points on r²SCAN+rVV10's lattice and structures, and not at its own minimum. The structure with the adsorbate is the lowest found in which it stays whole, from poses that learned potentials proposed. No atom of it is within bonding distance of the surface. It donates 1 hydrogen bond.", "methods": {"RPA": "Exact exchange and the RPA's correlation on PBEsol's orbitals, with PAW, cutoffs of 570 eV for the orbitals and 200 eV for the response, and the DFT code's own corrections for that cutoff and for the mesh. It takes the whole slab, without spin, in a cell 16 Å high, with the k-point (0.5, 0.5), and the free adsorbate in a box. rSE adds renormalised single excitations.", "the functionals": "Plane-wave PAW DFT, with a dipole correction and Gaussian smearing of 0.01 eV, extrapolated to none. r²SCAN+rVV10 relaxed the slabs at a cutoff of 570 eV with a shifted 2×2 mesh. rev-vdW-DF2, RPBE-D3, HSE06-D3 and ωB97M-V are self-consistent single points on those structures, at 510 eV (570 for ωB97M-V). D3 is the dftd3 library's, with zero damping for RPBE and Becke–Johnson damping for HSE06. The free adsorbate is in a box, at Γ. The DFT code's cutoffs are the middle of a smooth edge, and its single points have its search for lower electronic states. The slab's runs have no spin, and that with the adsorbate was tested for a magnetic state."}, "known_errors": {"beyond DFT": "This sort of face and adsorbate is unchecked against measurements. In 76 adsorptions on covalent faces, mostly weak ones (with a median of 0.4 eV), correcting a cluster to CCSD(T) moved RPA+rSE by 0.03 eV (6%) on average, and the RPA alone lay 0.09 eV (17%) from the result. In tests of convergence alone, a finer mesh or a higher response cutoff moved the RPA by 0.01 eV (1%) on average.", "the functionals": "Against 9 measured energies of hydrocarbons, N₂ and CO on graphite or graphene, r²SCAN+rVV10 passed our check. It missed them by 0.01 eV on average (3% of their mean), and changes between like cases by 0.02 eV (7%). The other methods' errors in the energies were 6% in rev-vdW-DF2 and 6% in RPBE-D3. None of those adsorbates had F, so this case counts as unchecked. In 76 adsorptions of molecules on silicon and, less often, its oxide and nitride, mostly weak ones, the mean differences from our values corrected to CCSD(T) were 8% (0.05 eV) for r²SCAN+rVV10, 10% for rev-vdW-DF2, 12% for ωB97M-V, 15% for RPBE-D3 and 17% for HSE06-D3. In 70 random cases, two searches that were at least as thorough as this one differed by over 0.05 eV in five (by up to 1.2 eV, or about 50%), and in a sixth only one of them found a minimum with the molecule whole. So a lower structure is missed in a few per cent or more. In 25 cases, 1.3 to 2 times the area moved the energy by 0.02 eV on average (1%), and 0.19 at most. In 27 cases on nine crystalline faces, a slab half as thick again moved it by 0.01 eV on average (1%) and 0.08 at most, but on rutile TiO₂(110) the thickness moved it by up to 0.3 eV (12%)."}, "doubts": ["Some of these results are doubtful; see the notes after them."], "adsorption_energy_eV": {"RPA+rSE": -0.12, "RPA": -0.07, "r²SCAN+rVV10": -0.16, "rev-vdW-DF2": -0.14, "RPBE-D3": -0.14, "HSE06-D3": -0.16, "ωB97M-V": -0.13}, "agreement": "All the methods agree on the sign.", "parts_of_RPA+rSE_eV": {"without_correlation": 0.16, "RPA_correlation": -0.23, "single_excitations": -0.05}, "structure": {"about": "In Å, from the slab's nearest atom, with z along the outward normal.", "cell_ang": [[12.693, 0.0, 0.0], [-6.346, 10.992, 0.0], [0.0, 0.0, 20.0]], "adsorbate": ["F 1.24 0.75 2.86", "H 0.72 0.44 2.15"], "nearest_atoms_of_the_slab": ["S 0.00 0.00 0.00", "S 1.59 2.75 0.01", "S 3.18 0.00 0.01", "Mo 1.59 0.92 -1.55", "S -1.59 2.75 0.01", "S 1.59 -2.75 0.01", "Mo -1.59 0.92 -1.55", "Mo 0.00 -1.84 -1.55", "S -3.17 0.00 0.01", "S -1.59 -2.75 0.01"]}, "notes_on_the_results": {"doubts": ["Single excitations make 45% or more of RPA+rSE's value, and in such cases it has mostly bound more strongly than CCSD(T), by about a quarter."]}, "run_times": ["the RPA on PBEsol's orbitals, in the DFT code, 2 runs (48 to 50 atoms): 34 to 39 s each on one H200.", "the RPA on PBEsol's orbitals, in the DFT code (2 atoms): 12 s on one H100."]}